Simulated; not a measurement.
{"formula": "CuZrF6·4H2O", "space_group": "P2_1/c", "property": "effective masses", "method": {"name": "r²SCAN+rVV10 without spin–orbit coupling or phonons, as the bare bands' conductivity masses, averaged over each edge's carriers at 300 K", "program": "The DFT code and BoltzTraP2 26.3.1", "known_error": "We have no test on magnets or on bands as narrow as its electrons' and holes', whose masses depend strongly on the functional, and whose real carriers often hop as small polarons."}, "notes": ["A carrier's mass is the harmonic mean over directions.", "The distance to the next band is the least at one k-point, among the states within 0.1 eV of the edge.", "A density-of-states mass is that of one band with both spins which would hold as many carriers.", "The moments are held in their order, which a real crystal may have lost at 300 K. Another order, even of nearly the same energy, can halve or double a heavy mass.", "Values are capped at 50 mₑ. A heavier mass is only rough, and the interpolation's noise can make it far too light.", "Coordinates of k are in the reciprocal axes of the conventional cell.", "The remaining notes are on the crystal's structure and ground state.", "Without a U, the gap in r²SCAN+rVV10 of a compound with moments on an open d shell can be several times too narrow.", "r²SCAN+rVV10 can choose the wrong magnetic order, or give one to a crystal that really has none."], "caution": "Some of these results are doubtful; see the notes after them.", "structure": {"cell": {"a": 5.457, "b": 9.867, "c": 7.473, "beta": 104.26}, "sites": [["Cu", "2a", 0, 0, 0], ["Zr", "2d", 0.5, 0, 0.5], ["O", "4e", 0.1179, 0.1596, 0.8887], ["O", "4e", 0.2491, 0.6214, 0.4302], ["H", "4e", 0.2139, 0.22, 0.9843], ["H", "4e", 0.2214, 0.1485, 0.7995], ["H", "4e", 0.2252, 0.6322, 0.2968], ["H", "4e", 0.238, 0.7125, 0.4796], ["F", "4e", 0.2574, 0.0617, 0.2704], ["F", "4e", 0.2375, 0.6245, 0.0626], ["F", "4e", 0.3825, 0.1553, 0.6363]], "relaxed_in": "r²SCAN+rVV10", "starting_structure": "a calculated one from the Materials Project"}, "values": {"electron_mass_mₑ": "over 50", "electron_masses_by_direction_mₑ": {"at 18° from a": "over 50", "along b": "over 50", "at 18° from the normal to the ab plane": "over 50"}, "electron_density_of_states_mass_mₑ": 24, "effective_density_of_conduction_states_at_300_K_per_cm3": 3e+21, "conduction_bottom_at": "zone-boundary point k = (0.5, 0.5, −0.5)", "distance_to_the_next_conduction_band_of_its_spin_eV": 0.0, "distance_to_the_conduction_bottom_of_the_other_spin_eV": 2.8, "hole_mass_mₑ": 5.2, "hole_masses_by_direction_mₑ": {"along [101]": 1.8, "along b": "over 50", "at 19° from [10−1]": "over 50"}, "hole_density_of_states_mass_mₑ": 9.4, "effective_density_of_valence_states_at_300_K_per_cm3": 7.2e+20, "valence_top_at": "zone-boundary point k = (0.5, 0, 0)", "distance_to_the_next_valence_band_of_its_spin_eV": 0.0, "distance_to_the_valence_top_of_the_other_spin_eV": 0.77}, "ground_state": {"method": "r²SCAN+rVV10", "program": "dft", "energy_above_hull_meV_per_atom": 8, "magnetic_order": "ferromagnetic", "kind_of_order_is_decided_in_this_method": false}, "notes_on_the_results": {"notes": ["The conduction band comes within 0.02 eV of its bottom at the zone-boundary point k = (0.5, 0, 0) too.", "Electrons, whose edge lies at the zone-boundary point k = (0.5, 0.5, −0.5): 120 mₑ at 18° from a, 240 along b and 680 at 18° from the normal to the ab plane, with a harmonic mean of 220. Their band comes within 0.02 eV of that edge at the zone-boundary point k = (0.5, 0, 0), where the gap counts as direct. Their density-of-states mass, that of one band with both spins which would hold as many carriers as all their valleys do, is 24.4 mₑ. Two bands of one spin meet at the edge. The other spin's edge lies about 2.80 eV higher.", "Holes, whose edge lies at the zone-boundary point k = (0.5, 0, 0): 1.76 mₑ along [101], 130 along b and 450 at 19° from [10−1], with a harmonic mean of 5.19. Their density-of-states mass, that of one band with both spins which would hold as many carriers as all their valleys do, is 9.42 mₑ. At the edge's own wavevector, the next band of its spin lies 0.03 eV lower. Among the states within 0.1 eV of the edge, that vertical distance falls to zero. The other spin's edge lies about 0.77 eV lower.", "The gap of these bands, 1.66 eV, is well under HSE06's, 4.98, but HSE06 can overstate the gaps of such compounds, so either may be the nearer.", "The remaining notes are on the crystal's structure and ground state.", "The magnetic order is undecided, since the lowest states are too close to rank with confidence.", "The gap depends on the order: in r²SCAN+rVV10 and on the same k-points, another state, with opposed spins and no net moment, has a gap that is 0.08 eV wider."]}, "run_times": {"this_property": ["r²SCAN+rVV10 single point with band energies, 6 runs (40 atoms, 112 k-points, spin-polarised): from 30 s (bands at 1 k-point) to 94 s (bands at 320 k-points) on 16 vCPUs (AMD EPYC), summing to 6.9 min.", "BoltzTraP2, band interpolation and Boltzmann transport (40 atoms, 4 bands, 565 irreducible k-points): 5 s on 4 vCPUs (AMD EPYC).", "Together these used 1.8 vCPU-hours."]}}